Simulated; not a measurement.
{"title": "A matched pair for the selective deposition of HfO₂: Hf(OiPr)₄, with no inhibitor, on Cu(111) and on HfO₂", "precursor": "Hf(OiPr)₄ [tetraisopropoxohafnium]", "series": ["Selective deposition: each precursor, with no inhibitor, on two surfaces. The first is bare Cu(111), and the second is amorphous HfO₂ with 6.7 OH per nm²", "Selective deposition: Hf(OiPr)₄ [tetraisopropoxohafnium], with no inhibitor, on two surfaces. The first is bare Cu(111), and the second is each member in turn"], "method": "Plane-wave PAW DFT, on periodic slabs. Learned potentials quenched any glass and proposed the poses and paths, and r²SCAN+rVV10 refined the lowest, so it gives the structures, bond lengths and charges. The other functionals' energies are single points on those structures, with hybrids only where the slab has a gap. A lower pose or path may exist, and only a few sorts of first reaction were searched.", "known_errors": "Such calculations failed our test of whether they predict a measured selectivity. A kinetic rule, which we fixed beforehand, turned their energies into a call of growth on one surface, on the other, or with no selectivity. It was right for 22 of 50 published cases (44%), where always saying “no selectivity” is right for 25. Of the 25 selective cases it got 6 and had 3 backwards, and it called 9 of the other 25 selective. Where all the functionals agreed it was right for 19 of 38. On 24 further cases it got 11, as does that same guess. This tests the slabs, the energies and that rule together, and says nothing of any one energy's accuracy. The simpler comparisons of rates that are given here weren't tested themselves, and neither they nor the methods' agreement should be read as a forecast of whether or where a film grows. Each surface is one small, ideal patch, which is taken to stay as it is. A rate is that of the most reactive site that was found, however scarce, so a face with few such sites can seem as reactive as one with many. Steps, grain boundaries, dirt, later reactions, the precursor's decomposition in the gas and the growth of nuclei are left out, so a ratio of first steps' rates isn't a film's selectivity. This method's transition states missed our check against measurements: r²SCAN+rVV10 put 18 of 19, mostly of small molecules on silicon and metals, lower against the gas than experiments do, and was off by 0.38 eV on average (76% of their mean size, or 3.7 decades in a rate at 250 °C), and rev-vdW-DF2 by 0.30 eV (59%). A second check judged r²SCAN+rVV10's mean errors by pass marks that we fixed beforehand. Its measurements are mostly of small molecules, and its desorptions mostly of weakly bound ones, near 200 K. The 55 free-energy barriers to desorption from metals were 22% off, mostly too high, which passes, but is no better than guessing one value for all (rev-vdW-DF2 was 30% off, mostly too low, and misses). Without Au and Ag r²SCAN+rVV10's error is 32%, which would miss. The 31 on bare oxides and graphite were 18% off, which passes (rev-vdW-DF2 was 29% off, and misses). The 20 prefactors of desorption were 1.5 decades off, mostly too high, which only just passes, but is no better than guessing one value for all. The 16 free-energy barriers to a first reaction on metals were 26% off, mostly too low, which misses (rev-vdW-DF2 was 26% off, mostly too low, and misses). The 14 free-energy barriers to a layer's decomposition on metals were 51% off, mostly too high, which misses, and is no better than guessing one value for all (rev-vdW-DF2 was 50% off, and misses). The worst was four times too high, in a perfect layer that left its fragments no free site, and 3 more layers gave no value. The 10 chances that a precursor reacts at a collision were 4.2 decades off, too high in 8, which misses, and is no better than guessing one value for all (rev-vdW-DF2 was 4.0 decades off, too high in 8, and misses). About half of those references are our estimates from the dose that saturates a face, whereas the calculation is for its best site. The 12 chances that H₂ or CH₄ reacts at a collision with a metal were 1.6 decades off, too high in 12, which passes (rev-vdW-DF2 was 1.0 decades off, too high in 10, and passes). The 43 full layers' densities were 27% off, which misses. On metals the outcome was right for 42 of 43 molecules that react on heating, and 18 of 27 that leave whole, which misses. Another 5 of its slowest cases hadn't ended. No rate was checked for a precursor of Mo, Ru or Hf, on a native oxide, or for any precursor on a layer.", "definitions": "Energies are electronic ones, in eV, with no zero-point term. A binding energy, a top and a reaction energy count from the surface and the molecule apart, and are negative where they lie lower. A reaction's top is its highest saddle, or what stands in for one, and its products may lie higher still. Its barrier is that top above the whole molecule's bound state, as it's given. No barrier was searched between that state and the gas or a path's start, so the desorption barrier is taken as the binding's size. A reaction's values are those of the site where its path was followed, and its product may lie lower at another. A table of the fastest reaction's rates takes each method's own fastest at each temperature. A star marks what is bound to the surface, and ·H a molecule or ligand that has taken up a hydrogen.", "rates": {"about": "Rates are by transition-state theory, from each named method's energies on r²SCAN+rVV10's structures, with a value for each temperature. The spread is the range of the methods' logarithms. rev-vdW-DF2 and optB88-vdW are close kin, so their agreement shows little. Gases are ideal, with their translation, rigid rotation, symmetry number and spin. Calculated vibrations are r²SCAN+rVV10's harmonic ones, of the whole molecule and of the surface's light atoms that it engages. A small imaginary one counts as real, and any under 50 cm⁻¹ is raised to that. Estimated vibrations come from a rule of ours, which turns a gas's rigid motions into soft vibrations and is fitted to calculated ones, so their prefactors are only typical ones. On 919 calculated states, most of them outside that fit, it misses the free energy's thermal part by 12% on average (about 13-fold in a rate at 280 °C), and by far more with bulky ligands, so it's shifted to match a like calculated state where there is one. Every site is taken to cover 0.2 nm², to match the calculated one, to ignore its neighbours and to trap each molecule that strikes it while it's empty. Desorption follows from that by detailed balance. “At once” marks a constant over kT/h, about 10¹³ s⁻¹, where this theory fails and no spread is given. A reaction's rate is how fast an unreacted site is converted for good, if that were its only reaction. A product can fall back until its by-product leaves, or until a further step uses it up, which is assumed to take a second. Only the time that a site spends unreacted is counted, so a rate can exceed that step's. An H atom that splits off an arriving molecule on a metal is assumed not to return. The rate includes the wait for a molecule, so it can't exceed the collisions, and methods that all reach that limit may still differ on the barrier. Tunnelling, other conformers and a weakly bound molecule's free gliding are left out, so the spread isn't the whole error. These are single steps on an ideal face, and not rates of growth.", "celsius": [150, 250, 350], "pressures_Pa": {"precursor": 10}}, "surfaces": {"Cu(111)": {"is": "bare Cu(111)", "work_function_eV": {"r²SCAN+rVV10": 4.94}}, "HfO₂": {"is": "amorphous HfO₂ with 6.7 OH per nm²", "note": "This is one patch of 1.2 nm² of one glass, whose sites differ from each other and from other patches'.", "slab's_band_edges_from_the_vacuum_eV": {"r²SCAN+rVV10": {"highest_filled": -5.68, "lowest_empty": -1.39}, "HSE06-D3(BJ)": {"highest_filled": -6.37, "lowest_empty": -1.07}}}}, "precursor_on_the_clean_surfaces": {"Cu(111)": {"cell": "1.48 nm², 108 atoms before the gas, 3×3 k-points and 540 eV", "whole_molecule": {"held_by": "2 bonds between its O and the face's Cu and 3 bonds between its Hf and the face's Cu", "shortest_distances_Å": {"its O to the face's Cu": 2.12, "its Hf to the face's Cu": 3.16}, "its_most_stretched_bond": "Hf–O, by 4%", "bader_charge_of_the_bound_molecule_e": -0.06, "binding_energy_eV": {"r²SCAN+rVV10": -1.99, "rev-vdW-DF2": -1.39, "optB88-vdW": -1.7, "spread": "0.60 eV (30%)"}, "vibrations": "calculated", "desorption": {"log10_prefactor_per_second_at_250_C": 19.8, "log10_rate_constant_per_second": {"r²SCAN+rVV10": [-3.6, 0.9, 3.9], "rev-vdW-DF2": [3.6, 6.7, 8.8], "optB88-vdW": [-0.1, 3.7, 6.2], "spread": [7.2, 5.8, 4.9]}}}, "fastest_reaction_by_r²SCAN+rVV10_at_250_C": {"equation": "Hf(OiPr)₄ → C₁₂H₂₇HfO₄* + H*, by C–H scission", "doubts": ["Some of these results are doubtful; see the notes after them."], "sort": "scission of one of its C–H bonds", "lengths_at_its_top_Å": {"C–H, parting": 1.74}, "bader_charge_of_the_gas's_atoms_at_its_end_e": 0.19, "barrier_eV": {"r²SCAN+rVV10": 0.97, "rev-vdW-DF2": 0.99, "optB88-vdW": 1.01, "spread": "0.04 eV (4%)"}, "top_eV": {"r²SCAN+rVV10": -1.02, "rev-vdW-DF2": -0.4, "optB88-vdW": -0.69, "spread": "0.62 eV (61%)"}, "reaction_energy_eV": {"r²SCAN+rVV10": -1.32, "rev-vdW-DF2": -0.68, "optB88-vdW": -0.97, "spread": "0.64 eV (48%)"}, "vibrations": "calculated", "log10_prefactor_per_second_at_250_C": 12.4, "notes_on_the_results": {"doubts": ["By r²SCAN+rVV10 at 250 °C its H could return within a second, so its rate holds only if that H is carried off."]}}, "log10_rate_of_the_fastest_reaction_per_site_per_second": {"r²SCAN+rVV10": [2.7, 3.9, 4.0], "rev-vdW-DF2": [2.3, 1.7, 0.9], "optB88-vdW": [2.2, 3.7, 3.2], "spread": [0.5, 2.2, 3.1]}, "other_reactions": [{"equation": "Hf(OiPr)₄ → Hf(OiPr)₃* + OiPr*", "r²SCAN+rVV10": {"top_eV": -1.44, "reaction_energy_eV": -1.75}, "notes_on_the_results": {"doubts": ["At 250 °C its product mostly falls back."]}}]}, "HfO₂": {"cell": "2.39 nm², 210 atoms before the gas, 1×1 k-points and 540 eV", "whole_molecule": {"held_by": "2 bonds between its Hf and the face's O, 1 bond between its O and the face's Hf and 2 hydrogen bonds between its O and the face's H", "shortest_distances_Å": {"its Hf to the face's O": 2.16, "its O to the face's Hf": 2.18, "its O to the face's H": 1.6}, "its_most_stretched_bond": "Hf–O, by 11%", "bader_charge_of_the_bound_molecule_e": 0.02, "binding_energy_eV": {"r²SCAN+rVV10": -3.46, "rev-vdW-DF2": -2.86, "optB88-vdW": -3.36, "HSE06-D3(BJ)": -3.51, "ωB97M-V": -3.6, "spread": "0.74 eV (21%)"}, "vibrations": "calculated", "desorption": {"log10_prefactor_per_second_at_250_C": 23.5, "log10_rate_constant_per_second": {"r²SCAN+rVV10": [-17.0, -9.3, -4.0], "rev-vdW-DF2": [-9.9, -3.5, 0.8], "optB88-vdW": [-15.8, -8.3, -3.2], "HSE06-D3(BJ)": [-17.6, -9.7, -4.4], "ωB97M-V": [-18.7, -10.6, -5.2], "spread": [8.8, 7.1, 6.0]}}}, "fastest_reaction_by_r²SCAN+rVV10_at_250_C": {"equation": "O–H* + Hf(OiPr)₄ → O–Hf(OiPr)₃* + iPrOH", "sort": "exchange of its OiPr with the face's O–H", "lengths_at_its_top_Å": {"O–H, parting": 1.26, "H–O, forming": 1.17, "Hf–O, forming": 2.12}, "barrier_eV": {"r²SCAN+rVV10": 0.78, "rev-vdW-DF2": 0.74, "optB88-vdW": 0.77, "HSE06-D3(BJ)": 0.81, "ωB97M-V": 0.86, "spread": "0.12 eV (15%)"}, "top_eV": {"r²SCAN+rVV10": -2.68, "rev-vdW-DF2": -2.12, "optB88-vdW": -2.59, "HSE06-D3(BJ)": -2.7, "ωB97M-V": -2.74, "spread": "0.62 eV (23%)"}, "reaction_energy_with_the_by_product_in_the_gas_eV": {"r²SCAN+rVV10": -1.94, "rev-vdW-DF2": -1.5, "optB88-vdW": -1.84, "HSE06-D3(BJ)": -2.01, "ωB97M-V": -2.01, "spread": "0.51 eV (26%)"}, "the_same_with_the_product_settled_to_a_lower_form_which_the_rates_do_not_use_eV": {"r²SCAN+rVV10": -2.05, "rev-vdW-DF2": -1.64, "optB88-vdW": -1.95, "HSE06-D3(BJ)": -2.12, "ωB97M-V": -2.12, "spread": "0.48 eV (23%)"}, "desorption_barrier_of_the_by_product_eV": {"r²SCAN+rVV10": 0.87, "rev-vdW-DF2": 0.74, "optB88-vdW": 0.89, "HSE06-D3(BJ)": 0.81, "ωB97M-V": 0.94, "spread": "0.20 eV (23%)"}, "vibrations": "calculated", "log10_prefactor_per_second_at_250_C": 12.7}, "log10_rate_of_the_fastest_reaction_per_site_per_second": {"r²SCAN+rVV10": [-0.3, 3.0, 4.0], "rev-vdW-DF2": [1.6, 3.9, 4.0], "optB88-vdW": [-0.4, 3.0, 4.0], "HSE06-D3(BJ)": [0.0, 3.2, 4.0], "ωB97M-V": [-1.2, 2.3, 3.9], "spread": [2.8, 1.6, 0.1]}, "other_reactions": [{"equation": "Hf(OiPr)₄ → Hf(OiPr)₃* + OiPr*", "doubts": ["Some of these results are doubtful; see the notes after them."], "r²SCAN+rVV10": {"top_eV": -1.94, "reaction_energy_eV": -2.81}, "notes_on_the_results": {"doubts": ["At 250 °C its product mostly falls back.", "Its saddle is very loose, or another motion's."]}}]}}, "comparison": {"about": "These are calculated steps on ideal slabs, and no forecast of whether or where a film grows, even where the methods agree. A rule that we built on such steps called 22 of 50 published cases of selective deposition rightly (44%), where always saying “no selectivity” gets 25. What follows comes from the same states as the rates above. The precursor's uptake is how often an empty site gains it for at least a second. Where the bound molecule stays that long, every collision is assumed to count, less any that a calculated saddle before that state turns back. Otherwise it's the collisions times the chance of its likeliest reaction that leaves its central atom there. It has a range where a product can fall back or carry that atom off, or where the whole molecule, if it ignored its neighbours, would fill most sites but leaves within a second, as the further step that uses that state up takes a second or no time. Where r²SCAN+rVV10 has a by-product leave within that second, its calculated exit is the further step, and gives no range.", "log10_of_the_precursor's_uptake_on_Cu(111)_over_that_on_HfO₂": {"r²SCAN+rVV10": [0.0, 0.0, 0.0], "rev-vdW-DF2": ["-1.2 to 0.0", "-2.4 to -0.7", "-3.1 to -1.7"], "optB88-vdW": [0.0, -0.1, -0.8], "spread": [1.2, 2.4, 3.1]}, "at_250_C": "By r²SCAN+rVV10, on Cu(111) the precursor is taken up by reacting (Hf(OiPr)₄ → C₁₂H₂₇HfO₄* + H*, by C–H scission), at about 10^4 s⁻¹. On Cu(111) that holds only if the H that it loses doesn't return, which is unlikely unless it reacts further, as the step is uphill in free energy even with that H gone as H₂. On HfO₂ the precursor binds by 3.5 eV and stays, and is assumed to be taken up at every collision, which is an upper limit, as any barrier on its way in is left out. Its calculated uptake is within tenfold on the two by r²SCAN+rVV10 and optB88-vdW, but left undecided between the two by rev-vdW-DF2. It's over 1 s⁻¹ on both by all 3 methods."}, "run_times": {"about": "Measured hours of all the calculations that this pair draws on, most of which other records share. A card is a GPU.", "programs": ["dft", "dft", "PET-MAD-S 1.6.0", "dft-python", "simple-dftd3 1.7"], "r²SCAN+rVV10": {"core_hours": 2934.0}, "rev-vdW-DF2": {"core_hours": 107.28}, "optB88-vdW": {"core_hours": 123.45}, "HSE06-D3(BJ)": {"core_hours": 183.58, "card_hours": 0.09}, "ωB97M-V": {"core_hours": 1238.82, "card_hours": 0.1}, "searches, and other runs": {"core_hours": 778.2, "card_hours": 0.12}}}